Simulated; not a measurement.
{"formula": "AlPSe", "space_group": "P2_1/m", "property": "one free layer's structure and bands, and the energy to peel it off the crystal", "method": {"name": "r²SCAN+rVV10, with HSE06 for the gap that is marked so", "program": "dft", "known_error": "In our tests its exfoliation energies lay within the wide scatter of measurements for three crystals and 35% under the one measurement for a fourth, the gaps of 11 monolayers were on average a fifth narrower than tunnelling spectra give on a substrate (which itself narrows them), and the ionisation energies of three dichalcogenides were within 0.15 eV of the usual values on a substrate, so that with the narrow gaps their affinities came out 0.4 to 0.6 eV too large, while wide-gap BN's ionisation energy was 1.5 eV too small. Those tests were all without HSE06."}, "notes": ["The layer's values leave out spin–orbit coupling.", "The layer was relaxed with about 14 Å of vacuum between its images, keeping its symmetry, and wasn't tested for distortions or unstable vibrations. Its cell is converged to about 0.3% by its stress, with any steps made between relaxations in fixed cells.", "The space group and the ground state are the bulk crystal's, as are the sizes of the errors in the later notes, though their warnings about the method hold for the layer too."], "caution": "Some of these results are doubtful; see the notes after them.", "structure": {"free_layer": {"layer_group_in_its_standard_setting": "p2_1/m11", "cell": {"a": 3.586, "b": 6.968, "gamma": 90.0}, "columns": ["element", "x", "y", "height_Å"], "atoms": [["Al", 0.75, 0.3404, -0.598], ["Al", 0.25, 0.6596, 0.598], ["P", 0.75, 0.0073, -0.747], ["P", 0.25, 0.9927, 0.747], ["Se", 0.25, 0.515, -1.646], ["Se", 0.75, 0.485, 1.646]], "relaxed_in": "r²SCAN+rVV10"}, "bulk_crystal": {"cell": {"a": 6.289, "b": 3.584, "c": 6.947, "beta": 106.85}, "sites": [["Al", "2e", 0.1043, 0.25, 0.3665], ["P", "2e", 0.125, 0.25, 0.0374], ["Se", "2e", 0.7285, 0.25, 0.409]], "relaxed_in": "r²SCAN+rVV10", "starting_structure": "a calculated one from the Alexandria database"}}, "values": {"exfoliation_energy_meV_per_Å2": 12.7, "exfoliation_energy_meV_per_atom": 53, "exfoliation_energy_from_a_better_stacking_meV_per_Å2": 14.0, "layer_band_gap_eV": 1.1, "layer_gap_is_direct": true, "layer_valence_top_at": "Γ", "layer_conduction_bottom_at": "Γ", "layer_band_gap_hse06_eV": 1.69, "layer_ionisation_energy_eV": 5.19, "layer_electron_affinity_eV": 4.09, "layer_magnetic_order": "none", "layer_thickness_between_outermost_nuclei_Å": 3.29, "layer_strain_when_freed_percent": {"least": 0.1, "greatest": 0.3}, "layer_spacing_in_the_crystal_Å": 6.02, "shortest_contact_between_layers_Å": 3.85}, "ground_state": {"method": "r²SCAN+rVV10", "program": "dft", "energy_above_hull_meV_per_atom": 139, "magnetic_order": "none"}, "notes_on_the_results": {"notes": ["By an estimate from runs of rigid layers, the crystal would gain 1.3 meV/Å² by sliding its layers to another stacking.", "Where the edges lie is less sure than the gap, since other valleys may come close.", "In HSE06, by the DFT code, at the same positions and without spin–orbit coupling, the layer's gap is 1.69 eV, direct or nearly so. The crystal's gap in HSE06 is 1.59 eV.", "The shortest contact between the crystal's layers is Al–Se, which may be partly a chemical bond, unlike those in the van der Waals crystals of our tests.", "The remaining notes are on the crystal's structure and ground state.", "At its size, the gap in r²SCAN+rVV10 is typically 20 to 40% too narrow, by our tests, and can be under half the real one."]}, "run_times": {"this_property": ["r²SCAN+rVV10 single point, 9 runs (6 atoms): from 6 s to 10 s (both of those: 140 k-points) on 4 vCPUs (AMD EPYC), summing to 73 s.", "r²SCAN+rVV10 relaxation in a fixed cell, 4 runs (6 atoms, 28 k-points, cell with vacuum, 5 steps): 15 to 18 s each on 4 vCPUs (AMD EPYC), summing to 67 s.", "r²SCAN+rVV10 single point with band energies (6 atoms, 28 k-points, bands at 51 k-points, cell with vacuum): 15 s on 16 vCPUs (Intel Xeon).", "r²SCAN+rVV10 single point with band energies (6 atoms, 28 k-points, bands at 26 k-points, cell with vacuum): 11 s on 4 vCPUs (AMD EPYC).", "HSE06 single point with band energies (6 atoms, 32 k-points, bands at 3 k-points, cell with vacuum): 9 s on 32 vCPUs (AMD EPYC).", "HSE06 single point with band energies (6 atoms, 96 k-points, bands at 3 k-points): 11 s on 16 vCPUs (Intel Xeon).", "Together these used 22 vCPU-minutes."]}}